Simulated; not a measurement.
{"formula": "Au2TeSe", "space_group": "Cm", "property": "band gap", "method": {"name": "HSE06, without phonons or spin–orbit coupling, but for the values that name the coupling", "program": "dft", "known_error": "In our tests HSE06 closed several narrow gaps, of up to 0.3 eV, and an optical one of 0.75 eV. A zero can also be false where the real crystal has a lower symmetry."}, "notes": ["The calculation keeps the crystal's symmetry, so it could miss a gap that needs orbitals or charges to order, or atoms to pair."], "values": {"band_gap_eV": 0.0, "band_gap_with_spin_orbit_eV": 0.0}, "structure": {"cell": {"a": 8.154, "b": 3.872, "c": 6.601, "beta": 108.27}, "sites": [["Au", "2a", 0, 0, 0], ["Au", "2a", 0.4998, 0, 0.4803], ["Te", "2a", 0.176, 0, 0.7325], ["Se", "2a", 0.8364, 0, 0.2561]], "relaxed_in": "r²SCAN+rVV10", "starting_structure": "a calculated one from the Open Quantum Materials Database"}, "ground_state": {"method": "r²SCAN+rVV10", "program": "dft", "energy_above_hull_meV_per_atom": 9, "band_gap_eV": 0.0, "band_gap_with_spin_orbit_eV": 0.0, "magnetic_order": "none"}, "notes_on_the_results": {"notes": ["When HSE06 is made self-consistent with spin–orbit coupling, there is still no gap."]}, "run_times": {"this_property": ["HSE06 single point with band energies (4 atoms, 192 k-points, bands at 12 k-points): 27 s on 16 vCPUs (AMD EPYC).", "r²SCAN+SOC single point with band energies (4 atoms, 288 k-points, with a search for the band edges over many further k-points): 13 s on 16 vCPUs (AMD EPYC).", "HSE06+SOC single point with band energies (4 atoms, 192 k-points, bands at 4 k-points): 3.0 min on 16 vCPUs (AMD EPYC).", "r²SCAN single point (4 atoms, 98 k-points): 7 s on 4 vCPUs (AMD EPYC).", "r²SCAN single point (4 atoms, 2,304 k-points): 18 s on 16 vCPUs (AMD EPYC).", "r²SCAN single point with band energies, 2 runs (4 atoms, 480 k-points): 11 s (bands at 614 k-points) and 25 s (bands at 2,360 k-points) on 16 vCPUs (AMD EPYC).", "r²SCAN single point with band energies, 2 runs (4 atoms, 480 k-points): 17 s (bands at 34 k-points) and 18 s (bands at 26 k-points) on 4 vCPUs (AMD EPYC).", "Together these used 76 vCPU-minutes."]}}